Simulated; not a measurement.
{"formula": "Eu2Si2O7", "space_group": "P2_1/c", "property": "Bader charges", "method": {"name": "r²SCAN, with Bader's analysis of the density", "program": "our DFT code", "known_error": "In our tests on over 100 crystals, our DFT code's and VASP's mean charges of an element differed by 0.01 e in the median, and by about 0.3 e at most, in perchlorates, where our DFT code's match a calculation with all the electrons."}, "notes": ["Sites are numbered by element in the order of the structure's list, and are given only where an element's atoms differ by 0.05 e or more.", "A Bader charge is not an oxidation state: in a salt it's usually smaller, and in an alloy it also counts how the atoms share the space.", "Our own script averages the atoms' charges, and gives any maximum of the density on a bond between two like atoms of a non-metal or metalloid to those atoms.", "The remaining notes are on the crystal's structure and ground state.", "The measured crystal that matches it was made under high pressure, and may be only metastable at normal pressure.", "A real form can lie above another if it is made at high pressure or temperature. DFT can also misrank two forms, as r²SCAN puts rutile above anatase, and hcp Co above bcc.", "r²SCAN puts Eu's filled 4f levels too high, which narrows the gap of a compound of divalent Eu or closes it, and its volume can be 5% too small. It also binds trivalent Eu too weakly, by about 0.6 eV for each Eu atom beyond its usual error, in our test against measurement.", "Beside the open 4f shell of trivalent Ce, Eu or Yb, the gap in r²SCAN usually opens at the 4f levels, and was 4 to 8 times too narrow in our tests on five oxides.", "r²SCAN can choose the wrong magnetic order, or give one to a crystal that really has none."], "caution": "The crystal's structure or ground state is in some doubt; see the notes after the results.", "values": {"mean_charges_e": {"Eu": 2.19, "Si": 3.31, "O": -1.57}, "charges_of_unlike_sites_e": {"O1": -1.57, "O2": -1.54, "O3": -1.54, "O4": -1.55, "O5": -1.53, "O6": -1.55, "O7": -1.69}, "mean_basin_volumes_Å3": {"Eu": 14.9, "Si": 2.8, "O": 13.9}}, "structure": {"cell": {"a": 6.585, "b": 6.697, "c": 12.731, "beta": 108.81}, "sites": [["Eu", "4e", 0.0294, 0.106, 0.3624], ["Eu", "4e", 0.3539, 0.175, 0.156], ["Si", "4e", 0.2066, 0.5776, 0.3922], ["Si", "4e", 0.3989, 0.6719, 0.0865], ["O", "4e", 0.0009, 0.7225, 0.3346], ["O", "4e", 0.1578, 0.1069, 0.961], ["O", "4e", 0.2247, 0.0109, 0.5511], ["O", "4e", 0.2956, 0.5095, 0.293], ["O", "4e", 0.3027, 0.6751, 0.6571], ["O", "4e", 0.3705, 0.0853, 0.3417], ["O", "4e", 0.405, 0.7156, 0.4725]], "relaxed_in": "r²SCAN", "starting_structure": "a measured one from the Crystallography Open Database"}, "ground_state": {"method": "r²SCAN", "program": "our DFT code", "energy_above_hull_meV_per_atom": 17, "magnetic_order": "ferromagnetic"}, "notes_on_the_results": {"notes": ["The remaining notes are on the crystal's structure and ground state.", "Another structure of this formula, one from the Materials Project in space group Pnma, lies 9 meV per atom below the crystal.", "Its Eu has a moment of about 6 μB, which marks it as trivalent, or nearly so. The real trivalent ion has no moment in its ground state, since its orbital moment, which is left out here, cancels its spin. r²SCAN also puts its one empty majority-spin 4f level at or just above the Fermi level, which closes any real gap or makes it far too narrow."]}, "run_times": {"this_property": ["Our DFT code, r²SCAN single point with Bader charges (44 atoms, 72 k-points, spin-polarised): 2.4 min on 16 vCPUs (AMD EPYC)."]}}